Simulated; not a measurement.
{"title": "Selective deposition: Ru(tmm)(CO)₃ [tricarbonyl(trimethylenemethane)ruthenium] on a layer of the inhibitor SiMe₃(NMe₂) [(dimethylamino)trimethylsilane] on amorphous Al₂O₃ with 7.2 F per nm²", "layer": {"each_molecule_binds_by": "SiMe₃(NMe₂) → SiMe₃(NMe₂)*", "molecules_in_the_full_cell": 1, "molecules_per_nm2": 0.9, "note": "The layer is taken as given here, whether or not it would form and last at a process's temperature."}, "notation": "A star marks what is bound to the surface, and an inhibitor's group is written as its formula in square brackets.", "series": [{"series": "Selective deposition: Ru(tmm)(CO)₃ [tricarbonyl(trimethylenemethane)ruthenium] on a layer of SiMe₃(NMe₂) [(dimethylamino)trimethylsilane] on each surface", "what_changes": "the surface"}, {"series": "Selective deposition: each precursor on a layer of SiMe₃(NMe₂) [(dimethylamino)trimethylsilane] on amorphous Al₂O₃ with 7.2 F per nm²", "what_changes": "the precursor"}, {"series": "Selective deposition: Ru(tmm)(CO)₃ [tricarbonyl(trimethylenemethane)ruthenium] on a layer of each inhibitor on amorphous Al₂O₃ with 7.2 F per nm²", "what_changes": "the inhibitor"}], "method": {"slab": "The slab was cut from a glass that the learned potential PET-MAD-S 1.6 quenched from the melt, and that r²SCAN+rVV10 relaxed to zero stress. Its lower part is held, and carries three split water molecules. That potential placed the water, and annealed the slab, and r²SCAN+rVV10 then chose among several forms. The top's F atoms took the places of the hydroxyls from four split water molecules. Learned potentials proposed the layer's packing. For this record DFT relaxed all but the 52 held atoms of the slab's 125 (Al₃₆SiC₅H₂₁NO₅₃F₈), in a periodic cell of 10.36 by 10.70 Å at 90° (1.11 nm²) that is 27.5 Å high.", "dft": "Plane-wave PAW DFT, with a cutoff of 570 eV (around which the plane waves fade out), the Γ point alone, Gaussian smearing of 0.01 eV and a dipole correction. Each gas is one molecule in a box, at the same cutoff. Structures were converged on r²SCAN+rVV10's own forces, to 0.05 eV/Å, or at worst 0.1, unless a doubt says otherwise, by our optimiser, in which a learned potential only chooses the next point. Each energy is then a single point with a search for lower electronic states, magnetic ones included. The values in HSE06-D3(BJ), optB88-vdW, rev-vdW-DF2 and ωB97M-V are such single points on r²SCAN+rVV10's structures, and not those methods' own minima or saddles.", "search": "The structures were proposed by the potential PET-MAD (PET-MAD-S 1.6, learned from r²SCAN without spin), with D3(BJ) added. For binding, the whole precursor was dropped on the layer from up to 32 starts, and the lowest were briefly annealed with the layer. A reaction's own start counts as bound too, unless the potential's way in to it has a hump that would hinder it. A lower start behind such a hump is noted, or listed as a reaction if it binds by over 1.8 eV. Each search's energies count from the lowest, in DFT, of a few forms of the layer alone, among them any lower one that it had itself made. These reactions were searched, unless a note says otherwise: the sort that is fastest on the clean face and up to two others, at the roomiest places that the layer leaves, and the likeliest of a few sorts of attack on the inhibitor. For each, the precursor was lowered into the layer from up to 32 starts, held with its bonds half made, and annealed. The lowest structures were climbed to saddles, or scanned along those bonds. Where the top was low, the precursor was also drawn back out by stages, to look for a higher point on its way in. DFT then converged the best path's top and its products, but didn't follow the path between them. A saddle has a negative curvature in DFT along the reacting bonds, and may have soft unstable motions besides. Where none was reached, the top is a structure that springs held, without the springs' energy, which can lie above or below the true saddle. Where the way in has a top too, the values are for the one whose free energy at 500 K is estimated to be higher, and each rate takes whichever is higher by its own method and temperature. A second learned potential also annealed some of the best structures, and its structure is used where DFT found that clearly lower. A lower pose or path, or another reaction altogether, may exist.", "states": "All of these are r²SCAN+rVV10's, unless a key names another method. An atom's number is its place in the cell, and a bonded neighbour is any atom within about 1.3 times the sum of the covalent radii, which at a saddle can be a mere contact. Energies count from the surface before the step, with any arriving gas far away. A slab's gap and edges are those of the whole thin slab at its k-points, surface states and underside included, so they aren't the material's own. The dipole is the whole cell's, and is positive where its positive end is on top. The room above a site is the mean distance to the inhibitors' nearest heavy atom from points 1.5, 3 and 4.5 Å above it, each counted up to 6 Å. Positions are those of the precursor and the atoms that hold it, with the vacuum along +z.", "rates": "Rates are by transition-state theory, from each named method's energies on r²SCAN+rVV10's structures, with a value for each temperature. The spread is the range of the methods' logarithms. rev-vdW-DF2 and optB88-vdW are close kin, so their agreement shows little. Gases are ideal, with their translation, rigid rotation, symmetry number and spin. Calculated vibrations are r²SCAN+rVV10's harmonic ones, of the whole molecule and of the surface's light atoms that it engages. A small imaginary one counts as real, and any under 50 cm⁻¹ is raised to that. Estimated vibrations come from a rule of ours, which turns a gas's rigid motions into soft vibrations and is fitted to calculated ones, so their prefactors are only typical ones. On 919 calculated states, most of them outside that fit, it misses the free energy's thermal part by 12% on average (about 13-fold in a rate at 280 °C), and by far more with bulky ligands, so it's shifted to match a like calculated state where there is one. For a bulky precursor that is bonded or reacting on an insulator's layer, that shift instead comes from fits of ours to how tightly its structure is held, made on about 4,000 calculated states. With each face left out in turn, they miss those states' thermal part by 5% on average (about threefold in a rate at 250 °C). They're less sure in the most crowded states, and at a top that is no saddle. Every site is taken to cover 0.2 nm², to match the calculated one, to ignore its neighbours and to trap each molecule that strikes it while it's empty. Desorption follows from that by detailed balance. “At once” marks a constant over kT/h, about 10¹³ s⁻¹, where this theory fails and no spread is given. A reaction's rate is how fast an unreacted site is converted for good, if that were its only reaction. A product can fall back until its by-product leaves, or until a further step uses it up, which is assumed to take a second. Only the time that a site spends unreacted is counted, so a rate can exceed that step's. The rate includes the wait for a molecule, so it can't exceed the collisions, and methods that all reach that limit may still differ on the barrier. Tunnelling, other conformers and a weakly bound molecule's free gliding are left out, so the spread isn't the whole error. These are single steps on an ideal face, and not rates of growth."}, "known_errors": ["This method's transition states missed our check against measurements: r²SCAN+rVV10 put 18 of 19, mostly of small molecules on silicon and metals, lower against the gas than experiments do, and was off by 0.38 eV on average (76% of their mean size, or 3.7 decades in a rate at 250 °C), and rev-vdW-DF2 by 0.30 eV (59%). A second check judged r²SCAN+rVV10's mean errors by pass marks that we fixed beforehand. Its measurements are mostly of small molecules, and its desorptions mostly of weakly bound ones, near 200 K. The 55 free-energy barriers to desorption from metals were 22% off, mostly too high, which passes, but is no better than guessing one value for all (rev-vdW-DF2 was 30% off, mostly too low, and misses). Without Au and Ag r²SCAN+rVV10's error is 32%, which would miss. The 31 on bare oxides and graphite were 18% off, which passes (rev-vdW-DF2 was 29% off, and misses). The 20 prefactors of desorption were 1.5 decades off, mostly too high, which only just passes, but is no better than guessing one value for all. The 16 free-energy barriers to a first reaction on metals were 26% off, mostly too low, which misses (rev-vdW-DF2 was 26% off, mostly too low, and misses). The 14 free-energy barriers to a layer's decomposition on metals were 51% off, mostly too high, which misses, and is no better than guessing one value for all (rev-vdW-DF2 was 50% off, and misses). The worst was four times too high, in a perfect layer that left its fragments no free site, and 3 more layers gave no value. The 10 chances that a precursor reacts at a collision were 4.2 decades off, too high in 8, which misses, and is no better than guessing one value for all (rev-vdW-DF2 was 4.0 decades off, too high in 8, and misses). About half of those references are our estimates from the dose that saturates a face, whereas the calculation is for its best site. The 12 chances that H₂ or CH₄ reacts at a collision with a metal were 1.6 decades off, too high in 12, which passes (rev-vdW-DF2 was 1.0 decades off, too high in 10, and passes). The 43 full layers' densities were 27% off, which misses. On metals the outcome was right for 42 of 43 molecules that react on heating, and 18 of 27 that leave whole, which misses. Another 5 of its slowest cases hadn't ended. No rate was checked for a precursor of Mo, Ru or Hf, on a native oxide, or for any precursor on a layer.", "The layer is one packing in a small periodic cell, on an ideal slab, and a missing molecule repeats in every cell. A real layer has a range of gaps, and boundaries and dirt, and can spread aside to make room. A co-reactant can also change it, as by hydrolysing a silane's remaining ligands. So these numbers don't say whether a real film grows. No barrier in a layer has been checked against a measurement.", "Forty cases on layers were searched again, from another seed and with twice the effort. In r²SCAN+rVV10, 76 bound states moved by 0.06 eV on average (5% of the binding), and three were lower by 0.2 to 0.9 eV. 126 reactions' tops moved by 0.15 eV (13% of their mean distance from the gas's level): 12 were lower by 0.2 to 1.3 eV, and 14 higher by 0.2 to 1.0. So the fastest rate at 250 °C moved over a hundredfold on 17 of 75 faces. Both searches share their potentials and their rules for sites, and can miss the same path.", "Outside the rates, energies are electronic ones, extrapolated to no smearing, with no zero-point, thermal or entropy terms and no spin–orbit coupling. They hold for this slab and coverage, and the slab's size wasn't varied for this case.", "These are calculated steps on ideal slabs, and no forecast of whether or where a film grows, even where the methods agree. A rule that we built on such steps called 22 of 50 published cases of selective deposition rightly (44%), where always saying “no selectivity” gets 25.", "The fluorinated Al₂O₃ slab isn't in its lowest form. The values here count from the slab as it was prepared, unless they say otherwise."], "doubts": ["This is one patch of 1.1 nm² of one glass, whose sites differ from each other and from other patches'."], "on_the_full_layer": {"the_layer_alone": {"room_above_the_roomiest_site_Å": 5.3, "gap_eV": {"r²SCAN+rVV10": 4.61, "HSE06-D3(BJ)": 5.66}, "band_edges_from_the_vacuum_eV": {"r²SCAN+rVV10": {"highest_filled": -7.12, "lowest_empty": -2.51}, "HSE06-D3(BJ)": {"highest_filled": -8.0, "lowest_empty": -2.34}}, "dipole_e_Å": -0.51}, "binding": {"value": {"quantity": "adsorption energy of the whole precursor, which is negative where it binds", "eV": {"r²SCAN+rVV10": -0.9, "HSE06-D3(BJ)": -0.91, "optB88-vdW": -1.09, "rev-vdW-DF2": -0.73, "ωB97M-V": -0.94}, "agreement": "The slab's 5 methods with dispersion agree on the sign, and span 0.36 eV, or 40% of r²SCAN+rVV10's value."}, "held_by": "no bond or hydrogen bond, going by distances", "shortest_distances_Å": {"its O to the face's Al": 2.53}, "height_of_its_Ru_above_the_undisturbed_layer's_highest_heavy_atom_Å": -1.4, "bader_charge_of_the_bound_molecule_e": -0.01}, "reactions": [{"sort": "loss of its CO to the gas", "equation": "Ru(tmm)(CO)₃ → Ru(tmm)(CO)₂* + CO", "outcome": "DFT converged a saddle, which in the learned potential leads from the whole precursor to the products. On the way in between the inhibitors, the potential found no hump that lay above both its own top of the reaction and a level 1.1 eV under the gas.", "values": [{"quantity": "energy of the saddle, from the layer and the gas apart", "eV": {"r²SCAN+rVV10": 0.94, "HSE06-D3(BJ)": 0.94, "optB88-vdW": 0.66, "rev-vdW-DF2": 1.12, "ωB97M-V": 0.72}, "agreement": "The slab's 5 methods with dispersion agree on the sign, and span 0.46 eV, or 49% of r²SCAN+rVV10's value."}, {"quantity": "barrier, from the bound precursor to the saddle", "eV": {"r²SCAN+rVV10": 1.84, "HSE06-D3(BJ)": 1.85, "optB88-vdW": 1.75, "rev-vdW-DF2": 1.85, "ωB97M-V": 1.66}, "agreement": "The slab's 5 methods with dispersion span 0.19 eV, or 10% of r²SCAN+rVV10's value."}, {"quantity": "that top less the same reaction's on the clean face, each from its own reactants apart, in its own cell and at its own best site, which needn't be the same one", "eV": {"r²SCAN+rVV10": 0.45, "HSE06-D3(BJ)": 0.32, "optB88-vdW": 0.29, "rev-vdW-DF2": 0.43, "ωB97M-V": 0.22}, "agreement": "The slab's 5 methods with dispersion agree on the sign, and span 0.23 eV, or 51% of r²SCAN+rVV10's value."}, {"quantity": "reaction energy with all the products on the surface, from the layer and the gas apart", "eV": {"r²SCAN+rVV10": 0.84, "HSE06-D3(BJ)": 0.76, "optB88-vdW": 0.57, "rev-vdW-DF2": 1.0, "ωB97M-V": 0.54}, "agreement": "The slab's 5 methods with dispersion agree on the sign, and span 0.46 eV, or 55% of r²SCAN+rVV10's value."}, {"quantity": "reaction energy with its last product in the gas, from the layer and the gas apart", "eV": {"r²SCAN+rVV10": 1.05, "HSE06-D3(BJ)": 0.98, "optB88-vdW": 0.83, "rev-vdW-DF2": 1.19, "ωB97M-V": 0.76}, "agreement": "The slab's 5 methods with dispersion agree on the sign, and span 0.43 eV, or 41% of r²SCAN+rVV10's value."}], "states": [{"state": "the reaction's top", "energy_eV": 0.94, "lengths_Å": {"Ru126–F103": 2.59, "Ru126–C137": 2.99}, "height_of_its_Ru_above_the_undisturbed_layer's_highest_heavy_atom_Å": -2.1, "bonded_neighbours_Å": {"F103": "Al73 1.66", "Ru126": "C141 1.87, C139 1.88, C128 2.07, C130 2.14, C129 2.24, C127 2.28", "C137": "O138 1.13"}, "bader_charges_e": {"F103": -0.88, "Ru126": 0.87, "C137": 1.17}, "gap_eV": {"r²SCAN+rVV10": 2.88, "HSE06-D3(BJ)": 3.51}, "dipole_e_Å": -0.67}, {"state": "the products on the surface", "energy_eV": 0.84, "lengths_Å": {"Ru126–F103": 2.37, "Ru126–C137": 5.41}, "height_of_its_Ru_above_the_undisturbed_layer's_highest_heavy_atom_Å": -2.2, "bonded_neighbours_Å": {"F103": "Al73 1.67, Ru126 2.37", "Ru126": "C141 1.87, C139 1.88, C128 2.06, C130 2.14, C129 2.23, C127 2.25, F103 2.37", "C137": "O138 1.13"}, "bader_charges_e": {"F103": -0.87, "Ru126": 0.88, "C137": 1.21}, "gap_eV": {"r²SCAN+rVV10": 2.9, "HSE06-D3(BJ)": 3.58}, "dipole_e_Å": -0.73}, {"state": "the surface without what leaves", "energy_eV": 1.05, "lengths_Å": {"Ru126–F103": 2.37}, "height_of_its_Ru_above_the_undisturbed_layer's_highest_heavy_atom_Å": -2.2, "bonded_neighbours_Å": {"F103": "Al73 1.67, Ru126 2.37", "Ru126": "C141 1.87, C139 1.88, C128 2.06, C130 2.14, C129 2.23, C127 2.25, F103 2.37"}, "bader_charges_e": {"F103": -0.87, "Ru126": 0.88}, "gap_eV": {"r²SCAN+rVV10": 2.88, "HSE06-D3(BJ)": 3.56}, "dipole_e_Å": -0.72}], "positions_Å": {"the reaction's top": "Al73 2.75 8.12 14.73; F103 3.51 9.20 15.74; Ru126 2.59 9.34 18.15; C127 2.80 11.59 18.51; C128 1.48 11.08 18.34; C129 1.12 10.62 17.05; C130 1.07 10.18 19.40; H131 3.15 11.84 19.50; H132 3.27 12.09 17.67; H133 0.15 10.17 16.89; H134 1.60 11.08 16.19; H135 0.11 9.69 19.30; H136 1.39 10.39 20.41; C137 5.45 10.19 17.85; O138 6.11 10.52 18.71; C139 3.68 8.69 19.54; O140 4.23 8.31 20.48; C141 1.72 7.70 17.91; O142 1.09 6.74 17.89"}}], "not_searched": ["No attack on the inhibitor was searched, since none of the usual sorts suits it and this precursor."], "rates": {"celsius": [150, 250, 350], "gas_pressure_Pa": 10, "log10_collisions_with_a_site_per_second": [4.2, 4.2, 4.1], "the_whole_molecule": {"vibrations": "estimated", "entropy_of_adsorption_J_per_mol_K_at_250_C_and_1_bar": -184, "desorption": {"log10_prefactor_per_second_at_250_C": 17.6, "arrhenius_activation_energy_eV_at_250_C": {"r²SCAN+rVV10": 0.79, "rev-vdW-DF2": 0.62, "optB88-vdW": 0.97, "HSE06-D3(BJ)": 0.8, "ωB97M-V": 0.83}, "log10_rate_constant_per_second": {"r²SCAN+rVV10": [8.1, 9.9, 11.2], "rev-vdW-DF2": [10.2, 11.6, 12.5], "optB88-vdW": [6.0, 8.2, 9.7], "HSE06-D3(BJ)": [8.0, 9.9, 11.1], "ωB97M-V": [7.6, 9.5, 10.8], "spread": [4.2, 3.4, 2.8]}}, "log10_share_of_sites_taken_if_it_did_not_react": {"r²SCAN+rVV10": [-3.9, -5.8, -7.0], "rev-vdW-DF2": [-5.9, -7.4, -8.4], "optB88-vdW": [-1.7, -4.0, -5.5], "HSE06-D3(BJ)": [-3.8, -5.7, -7.0], "ωB97M-V": [-3.4, -5.4, -6.7], "spread": [4.2, 3.4, 2.9]}}, "reactions": [{"equation": "Ru(tmm)(CO)₃ → Ru(tmm)(CO)₂* + CO", "vibrations": "calculated and estimated", "over_its_transition_state_from_the_bound_molecule": {"log10_prefactor_per_second_at_250_C": 13.9, "arrhenius_activation_energy_eV_at_250_C": {"r²SCAN+rVV10": 1.82, "rev-vdW-DF2": 1.83, "optB88-vdW": 1.73, "HSE06-D3(BJ)": 1.83, "ωB97M-V": 1.64}, "log10_rate_constant_per_second": {"r²SCAN+rVV10": [-7.8, -3.7, -0.8], "rev-vdW-DF2": [-7.9, -3.8, -0.9], "optB88-vdW": [-6.7, -2.8, -0.1], "HSE06-D3(BJ)": [-7.9, -3.7, -0.9], "ωB97M-V": [-5.7, -1.9, 0.6], "spread": [2.2, 1.9, 1.5]}}, "log10_reverse_rate_constant_per_second": {"r²SCAN+rVV10": [11.7, 11.9, 12.1], "rev-vdW-DF2": [11.5, 11.7, 11.9], "optB88-vdW": [11.7, 12.0, 12.1], "HSE06-D3(BJ)": [10.7, 11.1, 11.4], "ωB97M-V": [10.7, 11.1, 11.4], "spread": [1.0, 0.9, 0.7]}, "desorption_of_its_by_product": {"log10_rate_constant_per_second": {"r²SCAN+rVV10": ["at once", "at once", "at once"], "rev-vdW-DF2": ["at once", "at once", "at once"], "optB88-vdW": [12.9, "at once", "at once"], "HSE06-D3(BJ)": ["at once", "at once", "at once"], "ωB97M-V": ["at once", "at once", "at once"]}}, "log10_chance_that_a_colliding_molecule_reacts_before_it_leaves": {"r²SCAN+rVV10": [-15.9, -13.6, -12.0], "rev-vdW-DF2": [-18.1, -15.4, -13.5], "optB88-vdW": [-12.7, -11.0, -9.8], "HSE06-D3(BJ)": [-15.9, -13.6, -12.0], "ωB97M-V": [-13.3, -11.5, -10.2], "spread": [5.4, 4.4, 3.7]}, "log10_rate_per_site_per_second": {"r²SCAN+rVV10": [-11.7, -9.4, -7.9], "rev-vdW-DF2": [-13.9, -11.2, -9.3], "optB88-vdW": [-8.5, -6.8, -5.7], "HSE06-D3(BJ)": [-11.7, -9.5, -7.9], "ωB97M-V": [-9.1, -7.3, -6.1], "spread": [5.4, 4.4, 3.6]}}]}}, "run_times": ["annealing of the layer with the learned potential PET-MAD and D3(BJ) (125 atoms): 453 s on 16 vCPUs (AMD EPYC).", "search for the precursor's poses on the layer with the learned potential PET-MAD and D3(BJ) (142 atoms): 921 s on 16 vCPUs (AMD EPYC).", "search for the precursor's reaction in the layer with the learned potential PET-MAD and D3(BJ) (142 atoms): 3,004 s on 16 vCPUs (AMD EPYC).", "r²SCAN+rVV10 relaxation of a molecule in the DFT code, with the learned potential PET-MAD choosing the steps, 2 runs (2 to 17 atoms): 12 to 77 s each on 8 vCPUs (AMD EPYC).", "r²SCAN+rVV10 single point of a molecule in the DFT code, with a search for lower electronic states, 2 runs (2 to 17 atoms): 19 to 88 s each on 8 vCPUs (AMD EPYC).", "r²SCAN+rVV10 relaxation, with the learned potential PET-MAD choosing the steps, 7 runs (125 to 142 atoms): 43 to 139 s each on 16 vCPUs (AMD EPYC, Intel Xeon).", "anneals by molecular dynamics, and relaxations with a learned potential, and not DFT, 2 runs (142 atoms): 144 to 152 s each on one shared H100.", "r²SCAN+rVV10 single point, with a search for lower electronic states, 5 runs (125 to 142 atoms): 85 to 309 s each on 16 vCPUs (AMD EPYC, Intel Xeon).", "r²SCAN+rVV10 search for a saddle in the DFT code, with the learned potential PET-MAD choosing the steps (142 atoms): 313 s on 16 vCPUs (Intel Xeon).", "rev-vdW-DF2 single point, with a search for lower electronic states (125 atoms): 85 s on 16 vCPUs (Intel Xeon).", "optB88-vdW single point, with a search for lower electronic states (125 atoms): 37 s on 16 vCPUs (AMD EPYC).", "HSE06-D3(BJ) single point, with a search for lower electronic states (125 atoms): 393 s on 16 vCPUs (Intel Xeon).", "ωB97M-V single point, with a search for lower electronic states (125 atoms): 971 s on 16 vCPUs (Intel Xeon).", "rev-vdW-DF2 single point of a molecule in the DFT code, with a search for lower electronic states, 2 runs (2 to 17 atoms): 11 to 53 s each on 8 vCPUs (AMD EPYC, Intel Xeon).", "optB88-vdW single point of a molecule in the DFT code, with a search for lower electronic states, 2 runs (2 to 17 atoms): 10 to 62 s each on 8 vCPUs (AMD EPYC, Intel Xeon).", "HSE06-D3(BJ) single point of a molecule in the DFT code, with a search for lower electronic states (17 atoms): 12 s on one H100.", "ωB97M-V single point of a molecule in the DFT code, with a search for lower electronic states (17 atoms): 21 s on one H100.", "HSE06-D3(BJ) single point of a molecule in the DFT code, with a search for lower electronic states (2 atoms): 19 s on 8 vCPUs (Intel Xeon).", "ωB97M-V single point of a molecule in the DFT code, with a search for lower electronic states (2 atoms): 28 s on 8 vCPUs (AMD EPYC).", "rev-vdW-DF2 single points on 4 structures in the DFT code, with a search for lower electronic states (142 atoms): 440 s on 16 vCPUs (Intel Xeon).", "optB88-vdW single points on 4 structures in the DFT code, with a search for lower electronic states (142 atoms): 434 s on 16 vCPUs (Intel Xeon).", "HSE06-D3(BJ) single points on 4 structures in the DFT code, with a search for lower electronic states (142 atoms): 1,934 s on 16 vCPUs (Intel Xeon).", "ωB97M-V single points on 4 structures in the DFT code, with a search for lower electronic states (142 atoms): 4,167 s on 16 vCPUs (Intel Xeon).", "r²SCAN+rVV10 force constants by finite differences in the DFT code, 2 runs (142 atoms): 1,407 to 1,709 s each on 16 vCPUs (Intel Xeon).", "r²SCAN+rVV10 force constants by finite differences in the DFT code (17 atoms): 1,204 s on 8 vCPUs (Intel Xeon)."]}